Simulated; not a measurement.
{"formula": "SrMgP3O2N5", "space_group": "P2_1/c", "property": "point defect", "of": {"defect": "N vacancy", "site": ["N", "4e", 0.3243, 0.0239, 0.6971]}, "method": {"name": "r²SCAN supercell at one k-point, searched from several starting structures in PBEsol, relaxed in VASP, given its energies by single points in our DFT code, corrected for its size, and set against HSE06's band edges", "program": "VASP 6.6.1 for the supercells' structures, with our DFT code for their energies, our DFT code for the band edges and the permittivity, and pydefect 0.10.1 for the correction", "known_error": "Seven anion vacancies' levels were 0.6 eV from measured ones on average; formation energies were 0.5 eV off for Schottky and Frenkel pairs, nearly all in halides, and a like calculation of neutral oxygen vacancies was 0.8 eV off. All those tests but the oxygen vacancies' had VASP's energies for the supercells, and not our DFT code's. The cells weren't relaxed again in our DFT code, which would usually change the energies only slightly. A capture's relaxation and emission peak are more sensitive to that."}, "notes": ["The remaining notes are on the crystal's structure and ground state.", "The gap in r²SCAN is typically 20 to 30% too narrow, by our tests."], "structure": {"cell": {"a": 6.942, "b": 6.622, "c": 13.954, "beta": 118.42}, "sites": [["Sr", "4e", 0.0188, 0.2457, 0.3935], ["Mg", "4e", 0.4797, 0.0065, 0.115], ["P", "4e", 0.2242, 0.2406, 0.7102], ["P", "4e", 0.2408, 0.7245, 0.9116], ["P", "4e", 0.4366, 0.5172, 0.1195], ["O", "4e", 0.2125, 0.0917, 0.1298], ["O", "4e", 0.2788, 0.55, 0.4502], ["N", "4e", 0.0142, 0.6997, 0.7992], ["N", "4e", 0.2295, 0.5822, 0.0029], ["N", "4e", 0.3243, 0.0239, 0.6971], ["N", "4e", 0.3911, 0.2046, 0.3381], ["N", "4e", 0.4478, 0.6889, 0.8898]], "relaxed_in": "r²SCAN", "starting_structure": "a calculated one from the Materials Project"}, "values": {"host_band_gap_eV": 5.62, "stable_charges": [1, 0, -1], "further_charges_may_be_stable": true, "transition_levels": [{"charges": "+1/0", "above_valence_band_eV": 2.96, "below_conduction_band_eV": 2.66}, {"charges": "0/-1", "above_valence_band_eV": 3.1, "below_conduction_band_eV": 2.52}], "formation_energy_with_fermi_level_at_valence_band_top_eV": {"+1": -0.46, "0": 2.5, "-1": 5.59, "-2": 11.25, "-3": null}, "formation_energy_with_fermi_level_in_mid_gap_eV": 2.35, "growth_for_these_energies": {"favours_the_defect": "most", "chemical_potentials_from_elements_at_0_K_eV": {"N": -1.12}, "in_equilibrium_with": ["solid Sr₃(PO₄)₂ from the Materials Project", "solid MgO from the Materials Project", "solid SrP₇ (structure by analogy)", "solid SrP₃ from the Materials Project"]}, "opposite_growth": {"chemical_potentials_from_elements_at_0_K_eV": {"N": -1.03}, "in_equilibrium_with": ["N₂ gas at 1000 K and 1 bar"], "adds_to_formation_energy_eV": 0.09}, "unpaired_electrons": {"+1": 0, "0": 1, "-1": 0}, "capture_of_a_carrier": {"charge_before": 0, "captures": "hole", "zero_phonon_line_eV": 2.96, "relaxation_energy_eV": 1.42, "mean_phonon_energy_meV": 66, "huang_rhys_factor": 21.7, "classical_barrier_to_nonradiative_capture_eV": 0.41, "emission_peak_if_radiative_eV": 1.53, "emission_width_at_300_K_eV": 0.78}}, "ground_state": {"method": "r²SCAN", "program": "our DFT code", "energy_above_hull_meV_per_atom": 0, "magnetic_order": "none"}, "notes_on_the_results": {"notes": ["Charges from +3 to −3 were calculated, in a supercell of 96 atoms whose images lie 9.6 Å apart. There, at one mean-value k-point, away from Γ, VASP relaxed 20 defect structures with PBEsol, and then, with r²SCAN, the best at each charge that the defect held. A relaxation stops, often at its first step in the second functional, once it is predicted to gain under 4 meV more in the first or 8 meV in the second, and that gain is counted. One that runs out of steps may have up to 50 meV left. The size correction (after Kumagai and Oba) uses a static permittivity of 9.3 to 10.6 by axis. Of three sites it is on the one that is lowest at a charge of +3, by 0.10 and 0.32 eV in PBEsol. Its other charges were started only there, and on another site its levels may differ. Of the five sites that N has, only three were calculated.", "Aligned by the mean electrostatic potential, HSE06's valence-band top lies 0.65 eV below r²SCAN's, and its conduction-band bottom 0.20 eV above r²SCAN's, whose gap is 4.77 eV with the supercell's settings. Unless it is said below, a deep level stays put while those edges move, so its depth changes by that edge's shift.", "The formation energies and levels are from single points in our DFT code with r²SCAN, at the same k-point, on the structures that VASP relaxed: the perfect cell's and the defect's at charges of +1, 0, −1, −2 and −3. The elements' energies are our DFT code's too, as the chemical potentials are. The structures, the spins, the orbitals that decide which states count and the relaxation that follows a capture are VASP's. So are r²SCAN's own gap and band edges above, and the energy by which the perfect crystal traps a carrier, which therefore compares only roughly with the energies here.", "At a charge of +1, its 2 nearest P (at first 1.64 Å away) move about 0.15 Å inwards. At a charge of 0, with one unpaired electron and 68% of the atoms' spin on two P and one N, its 2 nearest P (at first 1.64 Å away) move about 0.05 Å inwards. At a charge of −1, its 2 nearest P (at first 1.64 Å away) move by up to 0.1 Å outwards and 0.1 Å inwards.", "At a charge of −3 it or the atoms near it can rearrange, but the best such structure that was found didn't come out stable: its 2 nearest P (at first 1.64 Å away) move about 0.1 Å inwards.", "At a charge of 0 the defect can capture a hole from the valence-band top, which frees 2.96 eV. The atoms then move, by 4.8 amu^½ Å in mass-weighted distance, and give 1.42 eV to phonons, so the emission peaks at 1.53 eV. Of that relaxation, 0.30 eV is the correction for the cell's size, mostly for the ions' polarisation beyond it. The motion and its forces are only those within the cell. By the forces that set off that motion, the phonons' mean energy is 66 meV, and so the Huang–Rhys factor is 22. That makes the band 0.72 eV wide at half its height in the cold, and 0.78 eV at 300 K. The two states' parabolas cross 0.41 eV up, which is the classical barrier to capture without light. Any error in HSE06's gap passes into these energies. Stiff modes rule the phonons' mean energy, so the Huang–Rhys factor is a lower bound. The hole is taken from its band's edge, though by this method it first traps itself in this crystal, by 0.43 eV, which would lower the zero-phonon line by as much. In our tests in GaN, this method's emission peaks were 0.15 to 0.9 eV too low.", "With the Fermi level at the valence-band top, O on N's site and a distant vacancy of O together cost 2.2 eV less by VASP, so there this vacancy may turn into such a pair. A separate search, for the crystal's doping limits, found this defect lower at a charge of −3 and −4 (for a charged state, that is VASP's energy plus the two codes' difference in this study), though perhaps on another site. So a stable charge or a level may be missing or wrong here.", "N₂ and O₂ are taken as no richer than at 1000 K and 1 bar, and all else is at 0 K. With the Fermi level less than 0.46 eV above the valence-band top, or near enough to the conduction-band bottom, its energy is below zero, so it would form until it had pushed the Fermi level back.", "The size correction reaches 1.8 eV, so the energy at a charge of −3 is less sure. The charge 0 is stable by only 0.07 eV, which is within this method's error, so it may not be stable at all. HSE06 often makes so wide a gap too narrow, by a few tenths of an eV or, in the widest, by over 2 eV, so levels may lie further from one edge or both than is given, and one just inside the true gap may be missed. The edges' error also passes into the formation energies of charged states, and of those with a shallow or localised carrier.", "At some charges this defect may have a lower structure than the one that is described here, on this site or another. So the values that this is likeliest to change aren't given, and the others are for the structures that were found."]}, "run_times": {"this_property": ["Our DFT code, r²SCAN single point (48 atoms, 18 k-points): 12 s on 16 vCPUs (Intel Xeon).", "Our DFT code, HSE06 single point with band energies (48 atoms, 8 k-points, bands at 1 k-point): 92 s on 16 vCPUs (AMD EPYC).", "Our DFT code, r²SCAN single point with band energies (48 atoms, 36 k-points, bands at 4 k-points): 18 s on 16 vCPUs (Intel Xeon).", "Our DFT code, r²SCAN DFPT Γ-point phonons, permittivity and Born charges with their ground state (48 atoms, 18 k-points, further k-points of its own for the field's response): 2.3 min on 16 vCPUs (AMD EPYC).", "pydefect, finite-size charge corrections, 23 runs: 2 to 3 s each on 4 vCPUs, summing to 51 s.", "Our DFT code, r²SCAN single point, 6 runs (1 k-point): from 25 s (96 atoms) to 63 s (95 atoms, spin-polarised, charged cell) on 4 vCPUs (Intel Xeon), summing to 4.0 min.", "Its runs, timed or not, include those on the perfect crystal, and any on an element, but not those behind its hull of competing phases."]}}